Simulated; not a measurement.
{"formula": "BaCuTe2O7", "space_group": "Ama2", "property": "Bader charges", "method": {"name": "r²SCAN, with Bader's analysis of the density", "program": "our DFT code", "known_error": "In our tests on over 100 crystals, our DFT code's and VASP's mean charges of an element differed by 0.01 e in the median, and by about 0.3 e at most, in perchlorates, where our DFT code's match a calculation with all the electrons."}, "notes": ["Sites are numbered by element in the order of the structure's list, and are given only where an element's atoms differ by 0.05 e or more.", "A Bader charge is not an oxidation state: in a salt it's usually smaller, and in an alloy it also counts how the atoms share the space.", "Our own script averages the atoms' charges, and gives any maximum of the density on a bond between two like atoms of a non-metal or metalloid to those atoms.", "The values leave out spin–orbit coupling.", "The remaining notes are on the crystal's structure and ground state.", "r²SCAN can choose the wrong magnetic order, or give one to a crystal that really has none."], "caution": "The crystal's structure or ground state is in some doubt; see the notes after the results.", "values": {"mean_charges_e": {"Ba": 1.68, "Cu": 1.24, "Te": 2.87, "O": -1.24}, "charges_of_unlike_sites_e": {"Te1": 3.4, "Te2": 2.34}, "mean_basin_volumes_Å3": {"Ba": 23.9, "Cu": 10.6, "Te": 12.9, "O": 13.5}}, "structure": {"cell": {"a": 5.492, "b": 15.6, "c": 7.226}, "sites": [["Ba", "4b", 0.25, 0.2094, 0], ["Cu", "4b", 0.25, 0.1317, 0.4908], ["Te", "4b", 0.25, 0.4224, 0.7407], ["Te", "4b", 0.25, 0.4289, 0.2448], ["O", "4a", 0, 0, 0.1331], ["O", "4b", 0.25, 0.3665, 0.4991], ["O", "4b", 0.25, 0.4811, 0.9738], ["O", "8c", 0.0023, 0.3435, 0.8109], ["O", "8c", 0.0073, 0.1449, 0.6879]], "relaxed_in": "r²SCAN", "starting_structure": "a measured one from the Crystallography Open Database"}, "ground_state": {"method": "r²SCAN", "program": "our DFT code", "energy_above_hull_meV_per_atom": 0, "magnetic_order": "antiferromagnetic"}, "notes_on_the_results": {"notes": ["The remaining notes are on the crystal's structure and ground state.", "Without a U, the gap in r²SCAN of a compound with moments on an open d shell can be several times too narrow."]}, "run_times": {"this_property": ["Our DFT code, r²SCAN single point with Bader charges (44 atoms, 60 k-points, spin-polarised): 2.7 min on 16 vCPUs (AMD EPYC)."]}}